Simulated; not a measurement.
{"formula": "BaCu2Si2O7", "space_group": "Pnma", "property": "electric field gradients and quadrupole couplings", "method": {"name": "r²SCAN+U (U = 3 eV on Cu)", "program": "dft", "known_error": "In our tests on 74 crystals, none a known magnet or with a U, 83 quadrupole couplings lay typically 10% from the measured ones, but small ones can be far off, and in four salts with nearly degenerate d orbitals Fe's Mössbauer splittings were mostly 1.6 to 3 times too large."}, "notes": ["The gradients are for atoms at rest. Vzz is the tensor's principal value of largest size. A coupling is the size of eQVzz/h, for the isotope's tabulated quadrupole moment Q (Stone, IAEA, INDC(NDS)-0833, 2021). A site's number counts its element's sites in the structure's order.", "The gradients are those of the magnetic state, whose order, uneven filling of the orbitals or slight distortion can give a site a gradient or an asymmetry that the structure's symmetry forbids. Where it makes a site's atoms differ, the largest is given. An NQR line leaves out the hyperfine field of that order, which would split it.", "The remaining notes are on the crystal's structure and ground state.", "In our tests on ten oxides and oxychlorides of divalent Cu, the gap in r²SCAN with a U missed measured ones by 0.4 eV on average, and was from 1.0 too narrow to 0.4 too wide.", "r²SCAN+U can choose the wrong magnetic order, or give one to a crystal that really has none."], "caution": "The crystal's structure or ground state is in some doubt; see the notes after the results.", "values": {"sites": {"Ba": {"Vzz_1e21_V_per_m2": -6.63, "asymmetry": 0.08, "isotope": "137Ba", "quadrupole_coupling_size_MHz": 37.8, "highest_NQR_line_MHz": 18.9}, "Cu": {"Vzz_1e21_V_per_m2": -8.85, "asymmetry": 0.33, "Vzz_axis": "at 82° to its shortest bond (to O)", "isotope": "63Cu", "quadrupole_coupling_size_MHz": 47.1, "highest_NQR_line_MHz": 24.0}, "Si": {"Vzz_1e21_V_per_m2": 2.92, "asymmetry": 0.6}, "O1": {"Vzz_1e21_V_per_m2": 7.15, "asymmetry": 0.34, "isotope": "17O", "quadrupole_coupling_size_MHz": 4.42, "highest_NQR_line_MHz": 1.3}, "O2": {"Vzz_1e21_V_per_m2": 4.83, "asymmetry": 0.63, "isotope": "17O", "quadrupole_coupling_size_MHz": 2.99, "highest_NQR_line_MHz": 0.841}, "O3": {"Vzz_1e21_V_per_m2": 4.85, "asymmetry": 0.64, "isotope": "17O", "quadrupole_coupling_size_MHz": 3.0, "highest_NQR_line_MHz": 0.842}, "O4": {"Vzz_1e21_V_per_m2": -7.95, "asymmetry": 0.11, "isotope": "17O", "quadrupole_coupling_size_MHz": 4.92, "highest_NQR_line_MHz": 1.47}}}, "structure": {"cell": {"a": 6.864, "b": 13.175, "c": 6.922}, "sites": [["Ba", "4c", 0.012, 0.25, 0.0421], ["Cu", "8d", 0.223, 0.5039, 0.7914], ["Si", "8d", 0.001, 0.6341, 0.4748], ["O", "4c", 0.4046, 0.25, 0.9865], ["O", "8d", 0.0655, 0.1143, 0.7456], ["O", "8d", 0.1715, 0.1336, 0.3652], ["O", "8d", 0.1817, 0.5585, 0.5321]], "relaxed_in": "r²SCAN+U (U = 3 eV on Cu)", "starting_structure": "a measured one from the Crystallography Open Database"}, "ground_state": {"method": "r²SCAN+U", "program": "dft", "energy_above_hull_meV_per_atom": 0, "magnetic_order": "antiferromagnetic"}, "notes_on_the_results": {"notes": ["By Löwdin's projections, Cu's d orbitals hold 9.27 electrons, and dxy + dx²−y² − (dxz + dyz)/2 − dz² is −0.63, with z along the axis of Vzz. These counts move charge from anions to cations, so they compare only between sites with like neighbours, and to about 0.03 electron. A positive imbalance makes Vzz more positive, but uneven p orbitals, which aren't counted, often outweigh it.", "The remaining notes are on the crystal's structure and ground state.", "The electrons with a U may settle in several states, and this is the lowest that a search found in this cell."]}, "run_times": {"this_property": ["r²SCAN+U single point with electric field gradients (48 atoms, 64 k-points, spin-polarised): 2.4 min on 16 vCPUs (AMD EPYC).", "r²SCAN+U single point (48 atoms, 64 k-points, spin-polarised): 2.8 min on 16 vCPUs (AMD EPYC).", "Together these used 83 vCPU-minutes."]}}